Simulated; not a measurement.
{"formula": "Gd3AlS6", "space_group": "Cmc2_1", "property": "refractive index and optical absorption", "method": {"name": "r²SCAN by independent particles, moved to HSE06's gap, without excitons, local fields, phonons or spin–orbit coupling", "program": "dft", "known_error": "We have no test on magnets, and in our tests on 54 other crystals with direct gaps over 1.2 eV, it missed the refractive index measured below the gap by 3% on average."}, "notes": ["In a magnet one shift for all transitions is crude, and those within an ion's own shell, which colour many such crystals, are missing. r²SCAN misplaces the f levels of Gd, so the transitions from or to them are unreliable.", "The onsets share the error of HSE06's gap. In our tests on 150 semiconductors to which it gave 1 to 4 eV, HSE06 missed the measured gap by 0.3 eV on average, and was up to about 1 eV too narrow in ionic ones.", "Coordinates of k are in the reciprocal axes of the conventional cell.", "The remaining notes are on the crystal's structure and ground state.", "The gap in r²SCAN is typically 20 to 30% too narrow, by our tests.", "r²SCAN can choose the wrong magnetic order, or give one to a crystal that really has none."], "caution": "The crystal's structure or ground state is in some doubt; see the notes after the results.", "values": {"refractive_index_at_long_wavelengths": 2.39, "electronic_permittivity": 5.73, "refractive_index_at_589_nm": 2.52, "refractive_index_at_589_nm_by_polarisation": {"along a": 2.55, "along b": 2.48, "along c": 2.53}, "birefringence_at_long_wavelengths": 0.049, "birefringence_at_589_nm": 0.063, "abbe_number": 14, "onset_of_direct_absorption_at_1_per_μm_eV": 3.28, "onset_above_band_gap_eV": 0.15, "onset_of_direct_absorption_at_10_per_μm_eV": 3.59, "direct_absorption_at_589_nm_per_μm": 0, "efficiency_of_an_ideal_solar_cell_0.5_μm_thick_by_direct_absorption_percent": 2.4}, "structure": {"cell": {"a": 10.781, "b": 13.388, "c": 6.495}, "sites": [["Gd", "4a", 0, 0.0999, 0], ["Gd", "8b", 0.1846, 0.3995, 0.0837], ["Al", "4a", 0, 0.3003, 0.6253], ["S", "4a", 0, 0.2833, 0.2808], ["S", "4a", 0, 0.4575, 0.7612], ["S", "8b", 0.1623, 0.0279, 0.2916], ["S", "8b", 0.163, 0.2346, 0.7941]], "relaxed_in": "r²SCAN", "starting_structure": "a guess, made by putting other elements into another crystal's structure, and relaxing or resizing it with learned potentials"}, "ground_state": {"method": "r²SCAN", "program": "dft", "energy_above_hull_meV_per_atom": 0, "magnetic_order": "antiferromagnetic", "kind_of_order_is_decided_in_this_method": false}, "notes_on_the_results": {"notes": ["Every transition is moved up by 0.62 eV, which makes the least direct gap 3.13 eV, as in HSE06. That is also its band gap.", "The transition across r²SCAN's least direct gap, at the zone-boundary point k = (0, 1, 0), is weak: its Kane energy 2|p|²/m is 0.09 eV, as a mean over polarisations (0.00 along a, 0.00 along b and 0.26 along c). The first transition at that point whose mean Kane energy is 1 eV or more lies 0.45 eV higher.", "Some polarisation reaches 1 per μm at 3.24 eV, and at 3.46 eV all of them do, a spread of 0.21 eV. By axis, it is first reached at 3.26 eV along a, 3.46 eV along b and 3.24 eV along c.", "Up to 10 eV, the mean ε₂, smoothed by 0.1 eV, has a peak of 9.6 at 6.5 eV.", "Sunlight (AM1.5G) offers 1.3 mA/cm² above the band gap of 3.13 eV, of which a film 500 nm thick on a mirror, with no reflection at its front, absorbs 0.9. With only the radiative loss of a perfect absorber with that gap, a film's efficiency would be 2.4%.", "The remaining notes are on the crystal's structure and ground state.", "The magnetic order is undecided, since the lowest states are too close to rank with confidence.", "The gap depends on the order: in r²SCAN and on the same k-points, another state, with a net moment of 7.0 μB per formula unit, has a gap that is 0.05 eV narrower."]}, "run_times": {"this_property": ["HSE06 single point (20 atoms, 16 k-points, spin-polarised): 66 s on 16 vCPUs (Intel Xeon).", "r²SCAN single point with independent-particle optics (20 atoms, 90 k-points, 252 bands, k·p interpolation between the k-points, spin-polarised): 3.3 min on 16 vCPUs (Intel Xeon).", "r²SCAN single point with independent-particle optics (20 atoms, 90 k-points, 1 k-point for the optics, 111 empty bands, spin-polarised): 3.2 min on 16 vCPUs (Intel Xeon).", "Together these used 2.0 vCPU-hours."]}}